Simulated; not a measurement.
{"formula": "La5Au", "space_group": "P4/mmm", "property": "relaxed structure and formation energy", "method": {"name": "r²SCAN", "program": "dft", "known_error": "On alloys and other crystals with few anions or none in our tests, it missed measured formation enthalpies by 0.05 eV per atom and volumes by 1.5% on average. Its competing phases and elements may have used any of our builds. Put on one zero, their energies agreed within 0.13 meV per atom in nine of ten, but about one magnetic run in fifty ended in another state."}, "notes": ["The values with spin–orbit coupling rest on a further run, with no atom moved and the spins started along c. All the others leave it out.", "The hull is built from a list of measured and predicted phases of these elements, in the same method. Most of those were relaxed by a learned potential and then loosely by DFT, which in a few left the potential's cell as it was.", "In our tests the cohesive energies of 22 transition metals missed by 0.4 eV per atom on average, and a compound carries its elements' errors in proportion.", "The states at the Fermi level are averaged over about 0.1 eV.", "A label such as La1 counts that element's sites, in the structure's order.", "The formation energy is relative to double hcp La and fcc Au.", "Our list of phases has no other structure of this formula, so none was compared.", "r²SCAN can give a metal moments that are too large, or that the real one lacks, and can choose the wrong order."], "values": {"formation_energy_eV_per_atom": -0.302, "energy_above_hull_meV_per_atom": 14, "cohesive_energy_eV_per_atom": 4.15, "band_gap_eV": 0.0, "states_at_fermi_level_per_eV_per_atom": 1.13, "unenhanced_sommerfeld_coefficient_mJ_per_K2_per_mol_of_atoms": 2.67, "density_g_per_cm3": 7.13, "volume_Å3_per_atom": 34.61, "magnetic_order": "antiferromagnetic", "kind_of_order_is_decided_in_this_method": true, "net_moment_μB_per_formula_unit": 0.0, "formation_energy_with_spin_orbit_eV_per_atom": -0.308, "band_gap_with_spin_orbit_eV": 0.0, "states_at_fermi_level_with_spin_orbit_per_eV_per_atom": 1.11, "dimensions_of_bonding": 3, "is_polar": false, "nearest_neighbours_Å": {"La–Au": 3.25, "La–La": 3.61}, "neighbours": {"La1": "12 La (8 at 3.76 and 4 at 3.82 Å) [cuboctahedron]", "La2": "4 Au at 3.25 Å and 9 La (1 at 3.61, 4 at 3.81 and 4 at 3.82 Å)", "La3": "12 La (4 at 3.76, 4 at 3.81 and 4 at 3.82 Å) [cuboctahedron]", "Au": "8 La at 3.25 Å [cube]"}, "shortest_distances_of_other_pairs_Å": {"Au–Au": 3.82}, "lowest_mixture_of_other_formulas": [{"formula": "La2Au", "space_group": "Pnma", "share_of_atoms": 0.5, "formation_energy_eV_per_atom": -0.632, "structure_is_from": "the Materials Project"}, {"formula": "La", "share_of_atoms": 0.5}], "energy_above_that_mixture_meV_per_atom": 14}, "structure": {"cell": {"a": 3.823, "c": 14.206}, "sites": [["La", "1a", 0, 0, 0], ["La", "2g", 0, 0, 0.3729], ["La", "2h", 0.5, 0.5, 0.1838], ["Au", "1d", 0.5, 0.5, 0.5]], "relaxed_in": "r²SCAN", "before_relaxation": {"source": "a calculated one from the Alexandria database", "space_group": "P4/mmm", "cell": {"a": 3.797, "c": 13.89}, "sites": [["La", "1a", 0, 0, 0], ["La", "2g", 0, 0, 0.3683], ["La", "2h", 0.5, 0.5, 0.1844], ["Au", "1d", 0.5, 0.5, 0.5]]}}, "notes_on_the_results": {"notes": ["DFT reaches this structure both by itself and after a learned potential has taken the relaxation's first steps. No distortion of lower symmetry was looked for, except any that an order of spins or orbitals brings, so the crystal may be unstable against one."]}, "run_times": {"relaxation_and_ground_state": ["The learned potential PET-MAD, first guess at the structure, which DFT may not use (6 atoms): 13 s on 4 vCPUs (AMD EPYC).", "r²SCAN single point, 15 runs: from 8 s (6 atoms, 243 k-points, light settings) to 60 s (6 atoms, 486 k-points, spin-polarised) on 4 vCPUs (AMD EPYC), summing to 7.1 min.", "r²SCAN single point, 4 runs (12 atoms, 128 k-points, spin-polarised, light settings): 28 to 37 s each on 16 vCPUs (AMD EPYC), summing to 2.2 min.", "r²SCAN relaxation, 3 runs (6 atoms, 196 k-points, spin-polarised): from 12 s (2 steps) to 22 s (5 steps) on 16 vCPUs (AMD EPYC), summing to 51 s.", "r²SCAN relaxation (6 atoms, 72 k-points, spin-polarised, 5 steps): 31 s on 4 vCPUs (AMD EPYC).", "r²SCAN single point, 2 runs (12 atoms, 100 k-points, spin-polarised, light settings): 42 to 51 s each on 4 vCPUs (AMD EPYC).", "r²SCAN single point with band energies (6 atoms, 486 k-points, bands at 123 k-points, spin-polarised): 34 s on 16 vCPUs (AMD EPYC).", "r²SCAN single point with density of states (6 atoms, 98 k-points, 784-point k-mesh for the density of states, spin-polarised): 35 s on 4 vCPUs (AMD EPYC).", "r²SCAN+SOC single point with density of states (6 atoms, 98 k-points, 784-point k-mesh for the density of states): 51 s on 16 vCPUs (AMD EPYC).", "Together these used 1.8 vCPU-hours."]}}